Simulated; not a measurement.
{"formula": "Pd8AuZn2", "space_group": "C2/m", "property": "optical response and colour of a metal", "method": {"name": "r²SCAN", "program": "dft", "known_error": "In our tests on 21 metals, its reflectance near 633 nm missed the measured one by 4 percentage points in the median, but by 19 to 28 in copper, TiN and AuAl₂, and in an earlier test by 38 in VN."}, "notes": ["The spectrum is that of independent particles, without local fields or spin–orbit coupling. The free electrons' damping isn't calculated, but taken as 0.1 eV. The transitions between bands are smeared by 0.1 eV, and their lifetimes, which would smooth peaks and dips, are left out.", "A reflectance is a flat surface's at normal incidence, and the colour is that of its mirror reflection in daylight. They and ε are means over polarisations. The film is free-standing and has that mean ε, and the sunlight is AM1.5G. The sphere is far smaller than the wavelength, and a value for a range is a mean over photon energy.", "The lowest plasmon is taken as the first energy at which ε₁ rises through zero with an ε₂ under 2, or under 5 if that zero is sharp."], "values": {"unscreened_plasma_energy_of_free_electrons_eV": 4.18, "least_unscreened_plasma_energy_over_polarisations_eV": 3.91, "polarisation_of_plasmon_and_onset": "in the direction in which the crystal conducts best", "lowest_plasmon_eV": null, "interband_onset_eV": null, "reflectance_percent": {"450 nm": 57, "550 nm": 62, "633 nm": 65, "650 nm": 65}, "permittivity_at_633_nm": {"ε1": -10, "ε2": 19}, "interband_ε2": {"0.5 eV": 102, "0.75 eV": 68, "1 eV": 49, "1.25 eV": 33, "1.5 eV": 26, "2 eV": 18, "3 eV": 11, "5 eV": 5.1}, "plasmonic_quality_−ε1/ε2_at_633_nm": 0.54, "colour_CIELAB": {"L*": 83, "a*": 1, "b*": 5, "C*": 5}, "sunlight_absorbed_by_an_opaque_piece_percent": 32, "daylight_through_a_10_nm_film_percent": 26, "width_of_hyperbolic_range_eV": 0.0, "absorption_of_a_small_sphere_in_water_um2_per_um3": {"400 to 700 nm": 19, "700 to 1350 nm": 4.0}, "mean_interband_ε2_from_800_to_2500_nm": 52}, "structure": {"cell": {"a": 13.821, "b": 3.958, "c": 6.288, "beta": 108.24}, "sites": [["Pd", "4i", 0.1, 0, 0.4655], ["Pd", "4i", 0.1822, 0, 0.9177], ["Pd", "4i", 0.3536, 0, 0.7939], ["Pd", "4i", 0.4531, 0, 0.2737], ["Au", "2a", 0, 0, 0], ["Zn", "4i", 0.2756, 0, 0.3527]], "relaxed_in": "r²SCAN", "starting_structure": "a calculated one from the Alexandria database"}, "ground_state": {"method": "r²SCAN", "program": "dft", "energy_above_hull_meV_per_atom": 4, "magnetic_order": "none"}, "notes_on_the_results": {"notes": ["The free electrons' plasma energy is 4.18 eV (4.6 at 48° from c, 4.1 along b and 3.9 at 30° from a). The plasmon is given for light polarised in the direction in which the crystal conducts best. That polarisation's ε₁ first rises through zero at 7.12 eV, but with an ε₂ of 2.7 that is too damped to count as a plasmon. With such a loss a zero counts only if its width is under a fifth of its energy, and this one's width is 4.00 eV. That polarisation has no plasmon up to 24 eV.", "For light polarised in the direction in which the crystal conducts best, the ε₂ of the transitions between bands is already over 1 at 0.3 eV, the lowest energy that is looked at, so no onset is given.", "At 633 nm, depending on the polarisation, the reflectance runs from 63 to 67%, a contrast of 5 points by the unrounded values.", "The absorption of a small sphere of it in water has no strong, clear peak between 0.5 and 5 eV, but rises to 91 μm² per μm³ by 5 eV. The sphere's plasmon needs ε₁ near −3.5 and a small ε₂.", "From 7.09 eV to 7.18 eV, ε₁ is negative for one polarisation and positive for another. But to count as hyperbolic it has to be larger in size than ε₂ in both, and no such range is 0.05 eV wide. Within that stretch it comes nearest at 7.14 eV, where ε is −0.06 + 2.8i along b and 0.07 + 2.9i nearly perpendicular to the bc plane."]}, "run_times": {"this_property": ["r²SCAN single point with independent-particle optics (11 atoms, 432 k-points, 186 bands, k·p interpolation between the k-points): 1.8 min on 16 vCPUs (AMD EPYC)."]}}